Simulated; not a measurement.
{"formula": "Eu3GaP3", "space_group": "Cmce", "property": "Mössbauer parameters", "of": {"nucleus": "151Eu"}, "method": {"name": "r²SCAN+rVV10", "program": "dft", "known_error": "In our tests its isomer shifts missed 26 measured ones by 1.3 mm/s on average, of a range of 14."}, "notes": ["The parameters are for atoms at rest. Velocities are for the γ ray of 21.54 keV. The coupling is eQVzz, for the ground level's tabulated quadrupole moment Q of +903 mb (Stone, IAEA, INDC(NDS)-0833, 2021). A site's number counts its element's sites in the structure's order.", "The isomer shift is against EuF₃, from the density at the nucleus by a straight line that is fitted to the measured shifts of 26 sites. It spreads the shifts of Eu(II) about half as widely again as they are measured. For Eu(III) it has held only in oxides and a fluoride. Beside Cl and Br, r²SCAN left that ion partly divalent, and its shift 4 mm/s too low. We haven't compared this nucleus's calculated couplings with measured ones.", "Spin–orbit coupling is left out, which can move the gradients at and beside Eu. In our tests it moved some heavy elements' by next to nothing, and Bi's in Bi₂Se₃ by over half.", "The gradients are those of the magnetic state, whose order, uneven filling of the orbitals or slight distortion can give a site a gradient or an asymmetry that the structure's symmetry forbids.", "In a metal, Eu that is really trivalent or of intermediate valence can come out too nearly divalent, with a shift that is several mm/s too low.", "The remaining notes are on the crystal's structure and ground state.", "r²SCAN can make the volume of a compound of divalent Eu 5% too small."], "caution": "The crystal's structure or ground state is in some doubt; see the notes after the results.", "structure": {"cell": {"a": 18.212, "b": 6.179, "c": 12.072}, "sites": [["Eu", "8f", 0, 0.1836, 0.1472], ["Eu", "16g", 0.1759, 0.1952, 0.8678], ["Ga", "8d", 0.4129, 0, 0], ["P", "8f", 0, 0.2129, 0.3929], ["P", "16g", 0.1616, 0.2144, 0.6216]], "relaxed_in": "r²SCAN+rVV10", "starting_structure": "a measured one from the Crystallography Open Database"}, "values": {"sites": {"Eu1": {"isomer_shift_mm_per_s": -9.1, "quadrupole_coupling_mm_per_s": 8.06, "Vzz_1e21_V_per_m2": 6.41, "asymmetry": 0.79, "Vzz_axis": "at 21° to its shortest bond (to P)"}, "Eu2": {"isomer_shift_mm_per_s": -9.1, "quadrupole_coupling_mm_per_s": 6.54, "Vzz_1e21_V_per_m2": 5.2, "asymmetry": 0.68, "Vzz_axis": "towards a neighbouring P"}}, "mean_isomer_shift_mm_per_s": -9.1}, "ground_state": {"method": "r²SCAN+rVV10", "program": "dft", "energy_above_hull_meV_per_atom": 0, "magnetic_order": "ferromagnetic"}, "notes_on_the_results": {"notes": ["No hyperfine field is given, since in our tests at Eu and Gd its contact part was 3 to 8 times the whole measured field.", "The remaining notes are on the crystal's structure and ground state.", "Its volume ends 6% smaller than in the measured structure from which it began, which is beyond the usual error.", "r²SCAN puts europium's filled 4f states too high, which often closes a gap, and then makes its magnetic order unreliable. In that functional the crystal's electrons nearly fill whole bands, so the real one may well be a semiconductor.", "r²SCAN+rVV10 can choose the wrong magnetic order in a metal."]}, "run_times": {"this_property": ["r²SCAN+rVV10 single point with electric field gradients, 2 runs (28 atoms, spin-polarised): 2.1 min (96 k-points) and 3.2 min (144 k-points) on 16 vCPUs (AMD EPYC)."]}}